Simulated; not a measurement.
{"formula": "LaYAu4", "space_group": "P4/mmm", "property": "optical response and colour of a metal", "method": {"name": "r²SCAN", "program": "dft", "known_error": "In our tests on 21 metals, its reflectance near 633 nm missed the measured one by 4 percentage points in the median, but by 19 to 28 in copper, TiN and AuAl₂, and in an earlier test by 38 in VN."}, "notes": ["The spectrum is that of independent particles, without local fields or spin–orbit coupling. The free electrons' damping isn't calculated, but taken as 0.1 eV. The transitions between bands are smeared by 0.1 eV, and their lifetimes, which would smooth peaks and dips, are left out.", "A reflectance is a flat surface's at normal incidence, and the colour is that of its mirror reflection in daylight. They and ε are means over polarisations. The film is free-standing and has that mean ε, and the sunlight is AM1.5G. The sphere is far smaller than the wavelength, and a value for a range is a mean over photon energy. The dip is the lowest clear local minimum from 390 to 750 nm, and its place is only rough.", "r²SCAN puts the filled d bands of Au too high, so any transitions from them begin too low, in a true metal by some tenths of an eV. r²SCAN misplaces the f levels of La, so the transitions from or to them are unreliable.", "The lowest plasmon is taken as the first energy at which ε₁ rises through zero with an ε₂ under 2, or under 5 if that zero is sharp. The strongest peak of energy loss can lie far higher. Over 8 eV ε₁ often grazes zero, so the plasmon can be many eV wide, and another zero could have counted. Its energy hasn't been tested against measurement."], "values": {"unscreened_plasma_energy_of_free_electrons_eV": 4.74, "least_unscreened_plasma_energy_over_polarisations_eV": 4.54, "polarisation_of_plasmon_and_onset": "along c", "lowest_plasmon_eV": 11.5, "interband_onset_eV": null, "reflectance_percent": {"450 nm": 48, "550 nm": 42, "633 nm": 52, "650 nm": 52}, "permittivity_at_633_nm": {"ε1": -2.0, "ε2": 15}, "dip_in_reflectance": {"wavelength_nm": 540, "reflectance_percent": 42}, "interband_ε2": {"0.5 eV": 26, "0.75 eV": 18, "1 eV": 19, "1.25 eV": 24, "1.5 eV": 21, "2 eV": 14, "3 eV": 10, "5 eV": 7.9}, "plasmonic_quality_−ε1/ε2_at_633_nm": 0.14, "colour_CIELAB": {"L*": 73, "a*": 8, "b*": -2, "C*": 8}, "sunlight_absorbed_by_an_opaque_piece_percent": 45, "daylight_through_a_10_nm_film_percent": 35, "width_of_hyperbolic_range_eV": 0.0, "absorption_of_a_small_sphere_in_water_um2_per_um3": {"400 to 700 nm": 19, "700 to 1350 nm": 6.9}, "mean_interband_ε2_from_800_to_2500_nm": 21}, "structure": {"cell": {"a": 3.808, "c": 9.255}, "sites": [["La", "1a", 0, 0, 0], ["Y", "1d", 0.5, 0.5, 0.5], ["Au", "2g", 0, 0, 0.3417], ["Au", "2h", 0.5, 0.5, 0.1775]], "relaxed_in": "r²SCAN", "starting_structure": "a calculated one from the Alexandria database"}, "ground_state": {"method": "r²SCAN", "program": "dft", "energy_above_hull_meV_per_atom": 44, "magnetic_order": "none"}, "notes_on_the_results": {"notes": ["The free electrons' plasma energy is 4.74 eV (4.5 across c and 5.1 along c). The plasmon is given for light polarised along c, where the crystal conducts best. That polarisation's ε₁ first rises through zero at 1.10 eV, but with an ε₂ of 26 that is too damped to count as a plasmon. The lowest zero that is sharp, or has little loss, is the plasmon at 11.50 eV.", "Up to 8 eV, the mean ε₂ of the transitions between bands has local peaks of 25 at 1.3 eV, 14 at 2.7 eV and 9.7 at 4.6 eV. For light polarised along c, the ε₂ of the transitions between bands is already over 1 at 0.3 eV, the lowest energy that is looked at, so no onset is given. A clear window, in which it stays under 1 just above the plasmon, is looked for only where the plasmon lies under 5 eV.", "At 633 nm, depending on the polarisation, it reflects 50% across c and 54% along c, a contrast of 4 points.", "Between 0.5 and 5 eV, a small sphere of it in water absorbs with its most prominent peak at 3.44 eV, where its cross-section for each volume is 44 μm² per μm³ and ε is −1.7 + 5.8i for the polarisation that absorbs most. The sphere's plasmon needs ε₁ near −3.5 and a small ε₂.", "From 4.82 eV to 5.13 eV, ε₁ is negative for one polarisation and positive for another, and that is the widest of several such stretches. But to count as hyperbolic it has to be larger in size than ε₂ in both, and no such range is 0.05 eV wide. Within that stretch it comes nearest at 4.92 eV, where ε is −0.29 + 8.5i across c and 2.0 + 8.0i along c."]}, "run_times": {"this_property": ["r²SCAN single point with independent-particle optics (6 atoms, 432 k-points, 107 bands, k·p interpolation between the k-points): 39 s on 4 vCPUs (AMD EPYC)."]}}